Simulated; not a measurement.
{"property": "XPS core-level shifts at a defect", "host": "litharge-type SnO", "formula": "SnO", "space_group": "P4/nmm", "defect": "In on a site of Sn next to In on a site of Sn", "symbol": "In_Sn–In_Sn(0)", "charge": 0, "series": ["Core-level shifts of the host's atoms around a guest on a site of Sn next to In on a site of Sn in litharge-type SnO"], "method": "Every value is calculated by DFT, and not measured, in the plane-wave PAW program VASP 6.6.1. The cell has 120 sites, on a lattice from r²SCAN in our DFT code, with one mean-value k-point, a cutoff of 410 eV and the PAW files In_d, O and Sn_d. The start is the lowest state of this charge in an earlier search of many sites, shapes and spins, in r²SCAN and HSE06. Its relaxation is in the meta-GGA r²SCAN, as a closed shell. That state's bonds, charges and core levels are used to choose at most three atoms, within 5.5 Å of the defect. On that structure, r²SCAN, the screened hybrid HSE06 and the GGA PBEsol give each one's binding energy as the difference of two total energies (ΔSCF), without and with a whole core hole. Its electron leaves the cell, the valence electrons relax, and the atoms and the other core electrons are held. The hole has no spin, and there is no spin–orbit coupling. Such an energy holds a constant of the PAW file, so only its shift is given, from a reference in the same supercell. Our own code aligns each cell with the perfect one by its far atoms' core levels, and takes out the potential of a charged defect's images, as Kumagai and Oba's point charges (Phys. Rev. B 89, 195205) in the crystal's calculated static permittivity. Bader charges are from critic2, with the smooth valence density summed in the whole density's basins, so they can differ from all-electron ones. The warm-ups start from neutral atoms' density, which in a charged cell draws a harmless warning from VASP's mixer (BRMIX).", "definitions": "A positive shift is to a higher binding energy. It's that between two peaks of one sample, with one Fermi level, in the limit of few defects. A defect that moves the Fermi level also moves all the peaks together, which isn't counted. A charged defect's own potential is counted, with no screening by free carriers or by a nearby defect of the other sign. The initial-state part is from the Kohn–Sham core level in the ground state, and the screening part is the rest, which is negative where the electrons screen the hole better than at the reference. The final state is the one that an SCF with a closed shell reached, and there are no satellites, widths or intensities. Few atoms lie beside a dilute defect, so a shift doesn't show that its peak could be seen. A small v is a vacancy.", "lab_check": "This method missed its lab check, whose mark was a mean miss of 25%. On 36 shifts of a host's atom with one or two known bonds changed, r²SCAN's mean miss was 0.63 eV, or 56% of the measured shifts' mean size (59% in HSE06 and 52% in PBEsol). Of the 34 that were measured at 0.3 eV or more, it gave 33 the right sign and 1 almost no shift, but it gave the smaller shift of Si–H in silicon the wrong sign. All are lines of O, C, Si, Ge or As, so no metal's line was checked, and none was measured at a lone defect in a bulk crystal. They are of the same bond at a surface, at an interface or in a film, where its strain, screening and charge differ. Our shift was too large in 13 of the 14 where our defect was charged (mostly O–H), and too small in 15 of the 22 where it was neutral. On 6 shifts between two forms of a guest, mostly in heavily doped or implanted samples, r²SCAN's mean miss was 2.55 eV (89%), with every sign right. Most of that miss is from two shifts in SiO₂ between forms of opposite charge, which it made about 2.5 times too large.", "known_error": "In our tests in r²SCAN, a cell about twice as large moved 35 shifts at 16 charged defects by a mean 0.02 eV (1.5% of their mean size) and at most 0.08, and 12 shifts at 6 neutral ones by a mean 0.04 eV (6%) and at most 0.15, at a deep defect in silicon. A cutoff of 600 eV with harder PAW files for the light elements moved 20 shifts by a mean 0.01 eV (0.7%). Like atoms' core levels in the perfect cells differ by up to 0.04 eV, and mostly by under 0.01, so a shift of under 0.1 eV means little. Searching 61 defects again, with three times the random moves, found a lower state at 7 of their 183 stable charges (4%).", "lines": [{"line": "In 3d", "atom": "In1", "which": "the defect's own In", "neighbours_in_r²SCAN": "4 O at 2.30 to 2.32 Å", "Bader_charge_in_r²SCAN_e": 1.02, "against": "the line of In_Sn(-1) in the same crystal", "no_value": {"r²SCAN": "With the core hole, holes spilt into the valence band."}}, {"line": "O 1s", "atom": "O4", "which": "the O whose bonds the defect changes most, or one of several such, which is on or near a site of its own, 2.3 Å from the nearest part of the defect", "neighbours_in_r²SCAN": "3 Sn at 2.18 to 2.20 Å and 1 In at 2.30 Å", "Bader_charge_in_r²SCAN_e": -1.3, "against": "the line of O in the perfect crystal", "note": "With the hole the far atoms feel only part of the charge that they do of a hole in the perfect crystal (57% in r²SCAN, 59% in HSE06 and 52% in PBEsol). So some charge may have fallen towards that hole, or another final state may lie close by, and this shift is less sure.", "shift_eV": {"r²SCAN": -0.12, "HSE06": -0.08, "PBEsol": -0.11}, "agreement_between_methods": "The three methods don't settle the sign, as at least one is within 0.1 eV of zero. They span 0.04 eV, or 39% of their mean size.", "parts_in_r²SCAN_eV": {"initial_state": -0.12, "screening": 0.0}, "alignment_and_images_included_in_r²SCAN_eV": -0.05, "reference_sites_in_r²SCAN": [{"neighbours": "4 Sn at 2.23 Å", "Bader_charge_e": -1.32}]}], "structure_in_r²SCAN": {"shape": "One In lies on a 4-fold site of Sn, with 4 O at 2.30 to 2.32 Å. One In lies on a 4-fold site of Sn, with 4 O at 2.30 to 2.33 Å. Those two atoms are 3.37 Å apart.", "largest_force_eV_per_Å": 0.04, "triplet_above_the_closed_shell_at_this_structure_and_k_point_eV": 0.39, "nearest_and_most_shifted_atoms": {"columns": "atom, x, y and z (Å from the defect's middle), Bader charge (e), and initial-state shift (eV; In 3d, O 1s and Sn 3d) from its own site in the perfect crystal, or for one of the defect's own atoms from its reference", "rows": ["In1 -0.860 -0.866 -1.161 +1.02 +0.52", "In2 0.861 0.866 1.161 +1.02 +0.52", "O3 0.925 -1.004 2.496 -1.30 -0.12", "O4 -0.921 1.003 -2.498 -1.30 -0.12", "O5 -1.017 0.922 2.498 -1.30 -0.12", "O6 1.020 -0.922 -2.497 -1.30 -0.12", "O7 -2.846 -0.921 -2.364 -1.30 -0.11", "O8 -0.904 -2.845 -2.378 -1.30 -0.11", "O9 2.849 0.922 2.365 -1.30 -0.11", "O10 0.908 2.847 2.378 -1.30 -0.11", "Sn11 -0.948 -0.954 3.633 +1.33 -0.03", "Sn12 0.952 0.953 -3.635 +1.33 -0.03", "Sn13 -2.835 0.916 -3.570 +1.33 -0.06", "Sn14 2.838 -0.917 3.568 +1.33 -0.06", "Sn15 -0.935 2.834 3.569 +1.33 -0.06", "Sn16 0.940 -2.833 -3.569 +1.33 -0.06"]}, "references": {"In_Sn(-1)": "One In lies on a 4-fold site of Sn, with 4 O at 2.39 to 2.40 Å."}, "primitive_cell_Å": ["3.8079 0.0000 0.0000", "0.0000 3.8079 0.0000", "0.0000 0.0000 4.9387"], "supercell_matrix": [[-1, -2, 2], [2, 1, 2], [-2, 3, 0]], "nearest_image_Å": 13}, "run_times": ["r²SCAN relaxation in VASP, with core levels and a triplet's single point, 2 runs (120 atoms): 767 to 2,925 s each on 16 vCPUs (AMD EPYC).", "r²SCAN relaxation of the perfect cell in VASP, with core levels (120 atoms): 358 s on 16 vCPUs (Intel Xeon).", "r²SCAN single point in VASP, and its Bader charges in critic2, 3 runs (120 atoms): 233 to 399 s each on 16 vCPUs (AMD EPYC).", "r²SCAN single points without a core hole and with each, in VASP, from a semilocal warm-up, 3 runs (120 atoms): 1,394 to 1,772 s each on 16 vCPUs (AMD EPYC).", "HSE06 single point without a core hole, in VASP, from a semilocal warm-up, 2 runs (120 atoms): 1,122 to 1,150 s each on 16 vCPUs (AMD EPYC).", "HSE06 single point with a core hole, in VASP, from a semilocal warm-up, 2 runs (120 atoms): 1,435 to 1,562 s each on 16 vCPUs (Intel Xeon).", "PBEsol single points without a core hole and with each, in VASP, from a semilocal warm-up, 2 runs (120 atoms): 269 to 511 s each on 16 vCPUs (AMD EPYC, Intel Xeon).", "PBEsol single point without a core hole, in VASP, from a semilocal warm-up (120 atoms): 191 s on 16 vCPUs (AMD EPYC)."]}